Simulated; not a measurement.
{"formula": "Na3Ho2BiO6", "space_group": "C2/m", "property": "relaxed structure and formation energy", "method": {"name": "r²SCAN", "program": "Our DFT code, and our DFT code for spin–orbit coupling", "known_error": "On compounds of trivalent lanthanides with 4f in the core in our tests, it missed measured volumes by 1.5% and five formation enthalpies by 0.1 eV per atom on average. Its competing phases and elements may have used any of our builds. Put on one zero, their energies agreed within 0.13 meV per atom in nine of ten, but about one magnetic run in fifty ended in another state."}, "notes": ["A learned potential took the relaxation's first steps, and DFT finished it. No distortion of lower symmetry was looked for, except any that an order of spins or orbitals brings, so the crystal may be unstable against one.", "The values with spin–orbit coupling rest on a further run, with no atom moved. All the others leave it out. In our tests on four compounds of Pb, formation energies lay 0.12 eV per atom below measured enthalpies on average without the coupling, and 0.03 below with it.", "The hull is built from a list of measured and predicted phases of these elements, in the same method. Most of those were relaxed by a learned potential and then loosely by DFT, which in a few left the potential's cell as it was.", "A label such as Na1 counts that element's sites, in the structure's order.", "Our list of phases has no other structure of this formula, so none was compared.", "Ho is calculated as trivalent, with its 4f electrons held in the core, so their moment and levels are left out. Its PAW file is pslibrary's, regenerated with an added f projector that was set by agreement with VASP.", "The gap in r²SCAN is usually too narrow, but the 4f levels that are left out, above all Pr's and Tb's, can really lie inside a wide gap, and make the real one narrower still.", "With spin–orbit coupling a gap in r²SCAN is usually too narrow, so it needn't be nearer the real one than the gap without."], "structure": {"cell": {"a": 5.928, "b": 10.269, "c": 5.87, "beta": 109.72}, "sites": [["Na", "2a", 0, 0, 0], ["Na", "4g", 0, 0.3331, 0], ["Ho", "4h", 0, 0.1667, 0.5], ["Bi", "2d", 0, 0.5, 0.5], ["O", "4i", 0.2239, 0, 0.7192], ["O", "8j", 0.2469, 0.3255, 0.7169]], "relaxed_in": "r²SCAN", "before_relaxation": {"source": "a calculated one from the Alexandria database", "space_group": "C2/m", "cell": {"a": 5.98, "b": 10.356, "c": 5.966, "beta": 109.58}, "sites": [["Na", "2a", 0, 0, 0], ["Na", "4g", 0, 0.3331, 0], ["Ho", "4h", 0, 0.1668, 0.5], ["Bi", "2d", 0, 0.5, 0.5], ["O", "4i", 0.2233, 0, 0.7172], ["O", "8j", 0.2464, 0.3255, 0.7152]]}}, "values": {"formation_energy_eV_per_atom": -2.529, "energy_above_hull_meV_per_atom": 29, "band_gap_eV": 3.77, "gap_is_direct": false, "least_direct_gap_eV": 3.82, "density_g_per_cm3": 6.95, "volume_Å3_per_atom": 14.02, "magnetic_order_without_4f_moments": "none", "formation_energy_with_spin_orbit_eV_per_atom": -2.491, "band_gap_with_spin_orbit_eV": 3.33, "least_direct_gap_with_spin_orbit_eV": 3.36, "dimensions_of_bonding": 3, "is_polar": false, "nearest_neighbours_Å": {"Ho–O": 2.27, "Bi–O": 2.39, "Na–O": 2.44}, "neighbours": {"Na1": "6 O (2 at 2.44 and 4 at 2.56 Å) [NaO₆ octahedron, angles 84 to 96°]", "Na2": "6 O (2 at 2.45, 2 at 2.55 and 2 at 2.56 Å) [NaO₆ octahedron, angles 84 to 96°]", "Ho": "6 O (4 at 2.27 and 2 at 2.28 Å) [HoO₆ octahedron, angles 82 to 95°]", "Bi": "6 O (4 at 2.39 and 2 at 2.40 Å) [BiO₆ octahedron, angles 83 to 97°]", "O1": "2 Ho at 2.28 Å, 1 Bi at 2.40 Å and 3 Na (1 at 2.44 and 2 at 2.55 Å)", "O2": "2 Ho at 2.27 Å, 1 Bi at 2.39 Å and 3 Na (1 at 2.45 and 2 at 2.56 Å)"}, "shortest_distances_of_other_pairs_Å": {"Na–Ho": 3.4, "Na–Bi": 3.4, "Na–Na": 3.42, "Ho–Ho": 3.42, "Ho–Bi": 3.42}, "lowest_mixture_of_other_formulas": [{"formula": "NaHoO2", "space_group": "C2/c", "share_of_atoms": 0.667, "formation_energy_eV_per_atom": -3.097, "structure_is_from": "the Materials Project"}, {"formula": "NaBiO2", "space_group": "C2/c", "share_of_atoms": 0.333, "formation_energy_eV_per_atom": -1.479, "structure_is_from": "the Materials Project"}], "energy_above_that_mixture_meV_per_atom": 29}, "notes_on_the_results": {"notes": ["Through its 6 O, each Na shares edges with 6 Na, 4 Ho and 2 Bi, and corners with 4 Ho and 2 Bi. Through its 6 O, Ho shares edges with 6 Na, 3 Ho and 3 Bi, and corners with 6 Na. Through its 6 O, Bi shares edges with 6 Na and 6 Ho, and corners with 6 Na.", "The formation energy is relative to bcc Na, hcp Ho (with weak ferromagnetic 5d moments in r²SCAN; another order or stacking of that metal may lie slightly lower), rhombohedral Bi and O₂ molecules.", "Formation energies here have false steps from one lanthanide to the next. In our tests against measurement, and relative to La₂O₃, the sesquioxides in plain r²SCAN are bound too weakly by 0.4 eV for each Pr, 0.25 for Nd and 0.1 for Sm, and too strongly for Tb to Tm. The steps are smaller in alloys. The energy above the hull mostly cancels these steps. These calculations overstate the lanthanides' contraction. In our r²SCAN tests against measured cells, insulators' volumes were typically 2% too large with Pr or Nd and 1 to 2% too small with Dy to Tm, against 0.5% too large with Y, La or Lu.", "No moments survive from a start with parallel spins.", "The band gap is indirect, from a point near k = (0.25, 0.07, 0.36) to the zone-boundary point k = (0, 0, 0.5). At their nearest, the two edges' k-points lie 0.28 Å⁻¹ apart. The least direct gap lies at a point near k = (0.19, 0.1, −0.54). Here k is in the reciprocal axes of the conventional cell.", "The earlier builds can't add it with PAW files that hold 4f electrons in the core. The two runs' gaps are 3.32 eV with the coupling and 3.77 eV without it, and the gap that is given adds that change to the ground state's own."]}, "run_times": {"relaxation_and_ground_state": ["The learned potential PET-OMat, first guess at the structure, which DFT may not use (12 atoms): 9 s on 4 vCPUs (AMD EPYC).", "Our DFT code, r²SCAN single point, 2 runs (12 atoms): 10 s (4×4×4 k-mesh, spin-polarised) and 15 s (240 k-points) on 4 vCPUs (Intel Xeon).", "Our DFT code, r²SCAN relaxation (12 atoms, 4×4×4 k-mesh, 6 steps): 12 s on 4 vCPUs (Intel Xeon).", "Our DFT code, r²SCAN single point with band energies, 3 runs (12 atoms, 4×4×4 k-mesh): from 8 s (bands at 39 k-points) to 36 s (bands at 95 k-points) on 4 vCPUs (Intel Xeon), summing to 59 s.", "Our DFT code, r²SCAN single point with band energies (12 atoms, 36 k-points, bands at 14 k-points): 12 s on 4 vCPUs (Intel Xeon).", "Our DFT code, r²SCAN+SOC single point with band energies (12 atoms, 36 k-points, bands at 14 k-points, with a search for the band edges over many further k-points): 62 s on 4 vCPUs (Intel Xeon).", "Together these used 12 vCPU-minutes."]}}